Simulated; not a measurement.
{"formula": "Cd4SeS3", "space_group": "R3m", "property": "point defect", "of": {"defect": "F on Se's site"}, "method": {"name": "r²SCAN+rVV10 supercell at one k-point, searched from several starting structures in PBEsol, corrected for its size, and set against HSE06's band edges", "program": "VASP 6.6.1, with our DFT code for the band edges and the permittivity, and pydefect 0.10.1 for the correction", "known_error": "Twenty donors' levels were 0.15 eV from measured ones on average, but the seven deeper than 0.1 eV were 0.4 off and the worst 1.4; formation energies were 0.5 eV off for Schottky and Frenkel pairs, nearly all in halides, and a like calculation of neutral oxygen vacancies was 0.8 eV off."}, "notes": ["Charges from +1 to −1 were calculated, in a supercell of 56 atoms whose images lie 11.1 Å apart. There, at one mean-value k-point, away from Γ, VASP relaxed ten defect structures with PBEsol, and then, with r²SCAN+rVV10, the best at each charge that the defect held. A relaxation stops, often at its first step in the second functional, once it is predicted to gain under 4 meV more in the first or 8 meV in the second, and that gain is counted. One that runs out of steps may have up to 50 meV left. The size correction (after Kumagai and Oba) uses a static permittivity of 9.2.", "Only the nearest neighbours are listed, so longer bonds may be left out.", "The remaining notes are on the crystal's structure and ground state.", "The gap in r²SCAN+rVV10 is typically 20 to 30% too narrow, by our tests."], "caution": "The crystal's structure or ground state is in some doubt; see the notes after the results.", "structure": {"cell": {"a": 4.179, "c": 40.993}, "sites": [["Cd", "3a", 0, 0, 0], ["Cd", "3a", 0, 0, 0.2447], ["Cd", "3a", 0, 0, 0.4964], ["Cd", "3a", 0, 0, 0.7481], ["Se", "3a", 0, 0, 0.3091], ["S", "3a", 0, 0, 0.0617], ["S", "3a", 0, 0, 0.5582], ["S", "3a", 0, 0, 0.8099]], "relaxed_in": "r²SCAN+rVV10", "starting_structure": "a calculated one from the Alexandria database"}, "values": {"host_band_gap_eV": 1.71, "stable_charges": [1, -1], "transition_levels": [{"charges": "+1/-1", "above_valence_band_eV": 1.58, "below_conduction_band_eV": 0.13}], "formation_energy_with_fermi_level_at_valence_band_top_eV": {"+1": -0.37, "-1": 2.79}, "formation_energy_with_fermi_level_in_mid_gap_eV": 0.49, "growth_for_these_energies": {"favours_the_defect": "most", "chemical_potentials_from_elements_at_0_K_eV": {"F": -3.79, "Se": -1.45}, "in_equilibrium_with": ["the phases into which the crystal would decompose, in its place", "elemental Cd", "solid CdS from the Materials Project", "solid CdF₂ from the Materials Project"]}}, "ground_state": {"method": "r²SCAN+rVV10", "program": "our DFT code", "energy_above_hull_meV_per_atom": 7, "magnetic_order": "none"}, "notes_on_the_results": {"notes": ["Aligned by the mean electrostatic potential, HSE06's valence-band top lies 0.31 eV below r²SCAN+rVV10's, and its conduction-band bottom 0.26 eV above r²SCAN+rVV10's, whose gap is 1.15 eV with the supercell's settings. Unless it is said below, a deep level stays put while those edges move, so its depth changes by that edge's shift.", "The level (+1/−1) takes more than one electron at once (negative U), and there the charge 0 lies 0.11 eV higher by a hydrogen-like estimate.", "At a charge of +1, it has 4 Cd at 2.46 to 2.56 Å, where Se had 4 Cd at 2.61 to 2.64 Å. At a charge of −1, it has 3 Cd at 2.16 to 2.52 Å, where Se had 4 Cd at 2.61 to 2.64 Å (of which 1 Cd is now 2.98 Å away), and lies 1.1 Å off the site, and 3 Cd atoms have moved 0.6 to 0.7 Å towards the defect's site.", "These energies put the crystal 7 meV per atom above its competing phases of other formulas, which is within the functional's error, so it is taken as level with them, which narrows the chemical potentials' range or fixes them.", "F₂ is taken as no richer than at 1000 K and 1 bar, and all else is at 0 K. With the Fermi level less than 0.37 eV above the valence-band top its energy is below zero, so it would form until it had pushed the Fermi level back.", "The remaining notes are on the crystal's structure and ground state.", "Another structure of this formula, one from Alexandria in space group Pmn2_1, lies 5 meV per atom below the crystal."]}, "run_times": {"this_property": ["Our DFT code, r²SCAN single point, 2 runs (8 atoms): 6 s (64 k-points) and 13 s (196 k-points) on 4 vCPUs (AMD EPYC).", "Our DFT code, r²SCAN single point with band energies, 3 runs (8 atoms): from 8 s (64 k-points, bands at 7 k-points) to 15 s (64 k-points, bands at 41 k-points) on 4 vCPUs (AMD EPYC), summing to 33 s.", "Our DFT code, HSE06 single point (8 atoms, 100 k-points): 40 s on 16 vCPUs (AMD EPYC).", "Our DFT code, r²SCAN DFPT Γ-point phonons, permittivity and Born charges with their ground state (8 atoms, 128 k-points, 432-point k-mesh for the density and further k-points of its own for the field's response): 83 s on 16 vCPUs (AMD EPYC).", "pydefect, finite-size charge corrections, 9 runs: 2 to 3 s each on 4 vCPUs (AMD EPYC), summing to 19 s.", "Its runs, timed or not, include those on the perfect crystal, and any on an element, but not those behind its hull of competing phases."]}}